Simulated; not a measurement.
{"formula": "SrMnRhO6", "space_group": "P312", "property": "refractive index and optical absorption", "method": {"name": "r²SCAN by independent particles, moved to HSE06's gap, without excitons, local fields, phonons or spin–orbit coupling", "program": "dft", "known_error": "We have no test on magnets, and in our tests on 54 other crystals with direct gaps over 1.2 eV, it missed the refractive index measured below the gap by 3% on average."}, "notes": ["The onsets share the error of HSE06's gap. In our tests on 44 magnetic insulators of 3d metals, HSE06 missed the measured gap, mostly an edge of absorption, by 0.7 eV on average, and was usually too wide.", "Coordinates of k are in the reciprocal axes of the conventional cell.", "The remaining notes are on the crystal's structure and ground state.", "r²SCAN can choose the wrong magnetic order, or give one to a crystal that really has none."], "caution": "Some of these results are doubtful; see the notes after them.", "structure": {"cell": {"a": 5.054, "c": 5.34}, "sites": [["Sr", "1a", 0, 0, 0], ["Mn", "1d", "1/3", "2/3", 0.5], ["Rh", "1f", "2/3", "1/3", 0.5], ["O", "6l", 0.0074, 0.3835, 0.6963]], "relaxed_in": "r²SCAN", "starting_structure": "a calculated one from the Alexandria database"}, "values": {"refractive_index_at_long_wavelengths": 2.84, "electronic_permittivity": 8.09, "refractive_index_at_589_nm": 3.91, "refractive_index_at_589_nm_by_polarisation": {"across c": 4.16, "along c": 3.41}, "birefringence_at_long_wavelengths": 0.39, "birefringence_at_589_nm": 0.747, "abbe_number": null, "onset_of_direct_absorption_at_1_per_μm_eV": 1.41, "onset_above_band_gap_eV": 0.43, "onset_of_direct_absorption_at_10_per_μm_eV": 1.57, "direct_absorption_at_589_nm_per_μm": 34, "efficiency_of_an_ideal_solar_cell_0.5_μm_thick_by_direct_absorption_percent": 20.1}, "ground_state": {"method": "r²SCAN", "program": "dft", "energy_above_hull_meV_per_atom": 80, "magnetic_order": "ferrimagnetic"}, "notes_on_the_results": {"notes": ["Every transition is moved up by 1.01 eV, which makes the least direct gap 1.40 eV, as in HSE06. The band gap in HSE06 is 0.98 eV, and without phonons nothing is absorbed between the two.", "The transition across r²SCAN's least direct gap, at a point near k = (0.66, −0.33, 0.04), is weak: its Kane energy 2|p|²/m is 0.05 eV, as a mean over polarisations (0.00 across c and 0.14 along c). No transition at that point up to 3.0 eV higher has a mean Kane energy of 1 eV.", "The polarisations' onsets lie close together: their spread, from where one reaches 1 per μm to where all do, is 0.06 eV.", "Up to 8 eV, the mean ε₂, smoothed, has 5 peaks, of which the lowest in energy and the most prominent are 13 at 2.2 eV, 4.6 at 4.2 eV, 6.3 at 5.1 eV and 8.1 at 6.6 eV.", "Light of 589 nm lies above the direct gap, so the index there is the real part of a complex one, which we haven't tested and which can change fast with the wavelength. The mean index doesn't rise from 656 nm to 486, where it is 4.04 and 1.87, so it has no Abbe number.", "Sunlight (AM1.5G) offers 49.5 mA/cm² above the band gap of 0.98 eV, of which a film 500 nm thick on a mirror, with no reflection at its front, absorbs 32.3 by direct transitions. With only the radiative loss of a perfect absorber with that gap, a film's efficiency would be 20.1%. With so indirect a gap a real film also absorbs with a phonon's help, as silicon does, and could be far more efficient. That is as uncertain as the absorption near the edge.", "The shift exceeds the gap that it corrects, so the strength of the absorption near the edge is uncertain. Where that absorption is strong, the index is uncertain too, even at long wavelengths. In a magnet one shift for all transitions is crude, and those within an ion's own shell, which colour many such crystals, are missing.", "HSE06 can hold up moments and open a false gap in a compound of a 4d or 5d metal that is really a metal, as many ruthenates and molybdates are.", "The remaining notes are on the crystal's structure and ground state.", "Without a U, the gap in r²SCAN of a compound with moments on an open d shell can be several times too narrow.", "The ground state leaves out spin–orbit coupling, which is strong on Rh, and can change or remove the moments, and with them the order and any gap."]}, "run_times": {"this_property": ["HSE06 single point with band energies (9 atoms, 4×4×4 k-mesh, bands at 4 k-points, spin-polarised): 44 s on 16 vCPUs (AMD EPYC).", "PBEsol+U single point, 7 runs (9 atoms, 3×3×3 k-mesh, spin-polarised): 5 to 10 s each on 4 vCPUs (AMD EPYC), summing to 53 s.", "PBEsol+U search for the lowest filling of the orbitals (9 atoms, 3×3×3 k-mesh, spin-polarised, light settings): 3 s on 4 vCPUs (AMD EPYC).", "HSE06 single point with band energies (9 atoms, 4×4×4 k-mesh, bands at 4 k-points, spin-polarised): 72 s on 16 vCPUs (AMD EPYC).", "r²SCAN single point with independent-particle optics, 2 runs (9 atoms, 10×10×10 k-mesh, spin-polarised): 46 s (1 k-point for the optics, 26 empty bands) and 2.8 min (42 empty bands) on 16 vCPUs (AMD EPYC).", "Together these used 91 vCPU-minutes."]}}